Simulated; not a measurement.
{"reaction": "Ti(OEt)4 + H2 → TiH(OEt)3 + EtOH", "what": "Exchange of OEt in tetraethoxotitanium with H2, in the gas", "ligands": {"OEt": "ethoxo"}, "about": "Each species is calculated as one uncharged molecule in vacuum, in its lowest form found, whatever its form in a real solid, liquid or vapour. Molecules are chosen to fill series, and some have never been made.", "series": ["Exchange of X in TiX4 with H2, in the gas", "Exchange of OEt in Ti(OEt)4 with a co-reactant, in the gas"], "method": {"program": "The DFT code, in Gaussian basis sets, with all electrons and scalar relativity (X2C).", "structures": "Shapes, conformers and spins were searched with the learned potential OrbMol-v2. The lowest few of each spin were then relaxed in PBE0-D3(BJ), which also gave the harmonic vibrations. That used x2c-TZVPPall on C and H, and the energies' basis on other atoms.", "energies": "Single points on those structures, each with a search for lower electronic states, in x2c-TZVPPall (quadruple zeta from K on) with added diffuse functions, and with no counterpoise correction. Open shells are unrestricted, and so is a singlet where that lowers it. Each species has the spin that is lowest in ωB97M-V, which is the main method. ωB97M(2) is a double hybrid.", "CCSD(T)": "On restricted Hartree–Fock orbitals, in x2c-TZVPPall, plus MP2's change on going to x2c-QZVPPall with added diffuse functions. Hf to Hg instead have cc-pwCVTZ-PP and cc-pwCVQZ-PP, with core potentials. The valence is correlated, with any shells just under it, and the rest is frozen. It isn't extrapolated to a complete basis.", "thermal_terms": "An ideal gas at 1 bar, of rigid rotors with PBE0-D3(BJ)'s unscaled harmonic vibrations. The entropy of modes under about 100 cm⁻¹ is damped by Grimme's formula. Only one conformer counts, so entropies and free energies of floppy molecules are rough. All the methods share these terms, and the spin–orbit shift.", "charges_and_bond_orders": "Intrinsic charges and spin populations come from the DFT code's own form of intrinsic atomic orbitals, and bond orders are Wiberg–Mayer indices in similar orbitals.", "spin_orbit_coupling": "Only degenerate radicals' first-order lowering is counted, from their PBE0 orbitals, or for a free atom from the DFT code's built-in PBE atom."}, "check_against_measurements": "This reaction counts as unchecked, as the check had too few cases like it. On 30 measured exchange enthalpies (nearly all the mean, per ligand, of replacing all of a centre's halides, methyls or hydrides with HF or water), ωB97M-V is off by a mean of 5 kJ/mol (11%), and passes the marks that were set beforehand.", "check_of_the_search": "Of 139 random reactions that were searched again, with 2.5 times the effort and other random starts, 0 of 263 species and 2 of 32 saddles came out over 4 kJ/mol lower. The largest fall in a barrier was 41 kJ/mol (13%). The reaction enthalpies moved by a mean of 0.1 kJ/mol (0.04%). That leaves out 1 whose repeat hadn't ended.", "products_less_reactants": {"enthalpy_at_298_K_kJ_per_mol": {"ωB97M-V": 131.1, "PBE0-D3(BJ)": 135.0, "r²SCAN-D4": 150.3, "ωB97M(2)": 138.8, "CCSD(T)": 142.3}, "agreement": "The 5 values agree on its sign. They span 19 kJ/mol, or 15% of ωB97M-V's.", "its_parts_kJ_per_mol": {"ωB97M-V electronic energy": 120.4, "spin–orbit shift": 0.0, "PBE0-D3(BJ) zero-point energy": 17.4, "heating to 298 K": -6.7}, "PBE0-D3(BJ)_entropy_at_298_K_J_per_mol_K": 50, "ωB97M-V_Gibbs_energy_at_1_bar_kJ_per_mol": {"298 K": 116, "500 K": 103, "700 K": 91}, "D3(BJ)_dispersion's_part_of_PBE0's_value_kJ_per_mol": 13.2}, "barrier": {"path": "One step, in the reactant's spin, in which one molecule of the co-reactant binds to the centre, and passes a hydrogen to the leaving ligand's donor atom. No other mechanism was searched, and one may be faster.", "search": "It's the lowest found in 48 tries with the learned potential OrbMol-v2, refined in PBE0-D3(BJ). Only the potential's own saddle, which lies close by, was followed downhill to both sides.", "check_against_measurements": "This kind of step is unchecked, as the check had no such case. A check on 9 measured activation energies (of β-hydride elimination from alkyls of B, Al and Ga, and of the decay of SiH4, Si2H6 and GeH4) missed its marks, as only 5 gave a saddle in PBE0. With ωB97M-V added for such saddles, 9 of the same cases give one, and ωB97M-V is off by a mean of 10 kJ/mol (6.3%), and most on Si2H6, whose saddle lies under its products. Its changes between like molecules are 83% off, and too few are clear for a verdict.", "from_the_separate_reactants_to_the_saddle_without_tunnelling": {"enthalpy_at_298_K_kJ_per_mol": {"ωB97M-V": 138.2, "PBE0-D3(BJ)": 128.2, "r²SCAN-D4": 127.4, "ωB97M(2)": 137.4, "CCSD(T)": 139.3}, "agreement": "The 5 values agree on its sign. They span 12 kJ/mol, or 9% of ωB97M-V's.", "its_parts_kJ_per_mol": {"ωB97M-V electronic energy": 135.1, "spin–orbit shift": 0.0, "PBE0-D3(BJ) zero-point energy": 11.8, "heating to 298 K": -8.7}, "PBE0-D3(BJ)_entropy_at_298_K_J_per_mol_K": -137, "ωB97M-V_Gibbs_energy_at_1_bar_kJ_per_mol": {"298 K": 179, "500 K": 205, "700 K": 232}, "D3(BJ)_dispersion's_part_of_PBE0's_value_kJ_per_mol": -6.4}, "saddle_in_PBE0-D3(BJ)": {"imaginary_wavenumber_cm⁻¹": 1104, "breaking": [{"bond": "H–H", "length_Å": 1.007, "order": 0.46}, {"bond": "Ti–O", "length_Å": 2.044, "order": 0.46}], "forming": [{"bond": "O–H", "length_Å": 1.238, "order": 0.36}, {"bond": "Ti–H", "length_Å": 1.936, "order": 0.31}], "moving_hydrogen's_intrinsic_charge_e": 0.22, "centre's_intrinsic_charge_e": 1.45, "atoms_Å": "Ti 0.000 0.000 0.000; C -0.642 -3.751 -1.110; C 0.521 -2.800 -0.935; O 0.198 -1.780 -0.033; H -0.926 -4.191 -0.153; H -0.375 -4.558 -1.796; H -1.508 -3.226 -1.517; H 1.395 -3.339 -0.550; H 0.803 -2.362 -1.900; C -0.627 -1.833 3.255; C -1.638 -1.148 2.368; O -1.065 -0.015 1.745; H -0.251 -1.143 4.013; H 0.214 -2.194 2.662; H -1.081 -2.687 3.763; H -2.004 -1.853 1.612; H -2.499 -0.816 2.958; C -0.866 -0.426 -3.775; C -0.610 0.780 -2.897; O 0.073 0.430 -1.734; H -1.485 -1.158 -3.252; H -1.385 -0.129 -4.689; H 0.074 -0.905 -4.054; H -0.010 1.520 -3.440; H -1.559 1.261 -2.630; C 3.059 -0.393 1.904; C 2.118 0.791 1.898; O 1.397 0.874 0.698; H 3.766 -0.325 1.075; H 2.502 -1.327 1.804; H 3.623 -0.427 2.839; H 1.416 0.727 2.738; H 2.682 1.723 2.011; H -1.771 0.768 -0.156; H -1.709 0.458 0.800"}}, "rates": {"method": "Transition-state theory for this one path, with no tunnelling or recrossing, for a free precursor molecule in 100 Pa of the co-reactant. It's capped where the step or its reverse would outrun the collisions of hard spheres 5 Å across. It's the forward rate alone, in the high-pressure limit, so a small molecule at a reactor's pressure can be far slower, and a surface far faster. The rates aren't checked against measurements, and an error of 10 kJ/mol changes one 8-fold at 300 °C. The methods share their entropies, whose error can be tenfold too, and isn't in the spread.", "200 °C": {"log10_of_the_rate_per_s": {"ωB97M-V": -12.3, "PBE0-D3(BJ)": -11.2, "r²SCAN-D4": -11.1, "ωB97M(2)": -12.2, "CCSD(T)": -12.4}, "spread_across_methods_in_powers_of_ten": 1.3, "in_ωB97M-V": {"set_by": "the saddle", "ΔH_kJ_per_mol": 136, "log10_of_the_prefactor_of_exp(−ΔH/RT)_per_s": 2.7}}, "300 °C": {"log10_of_the_rate_per_s": {"ωB97M-V": -9.5, "PBE0-D3(BJ)": -8.6, "r²SCAN-D4": -8.5, "ωB97M(2)": -9.5, "CCSD(T)": -9.6}, "spread_across_methods_in_powers_of_ten": 1.1, "in_ωB97M-V": {"set_by": "the saddle", "ΔH_kJ_per_mol": 135, "log10_of_the_prefactor_of_exp(−ΔH/RT)_per_s": 2.7}}, "400 °C": {"log10_of_the_rate_per_s": {"ωB97M-V": -7.6, "PBE0-D3(BJ)": -6.8, "r²SCAN-D4": -6.7, "ωB97M(2)": -7.5, "CCSD(T)": -7.7}, "spread_across_methods_in_powers_of_ten": 0.9, "in_ωB97M-V": {"set_by": "the saddle", "ΔH_kJ_per_mol": 134, "log10_of_the_prefactor_of_exp(−ΔH/RT)_per_s": 2.8}}}, "species": [{"species": "Ti(OEt)4", "name": "tetraethoxotitanium", "formula": "C8H20O4Ti", "spin": "singlet", "starts_relaxed": {"by the learned potential": 48, "by DFT, until clearly higher": 2}, "in_PBE0-D3(BJ)": {"bonds_to_the_centre": [{"ligand": "OEt", "count": 4, "distances_Å": {"Ti–O": 1.797}, "bond_order": 0.96, "relaxed_force_constant_N_per_m": 332, "ligand's_intrinsic_charge_e": -0.38}], "angles_degrees": {"O–Ti–O": [108, 109, 110, 111, 112]}, "centre's_charge_e": {"intrinsic": 1.49, "Bader": 2.32}, "dipole_moment_D": 0.45, "highest_filled_level_eV": -7.48, "orbital_gap_eV": 6.9, "zero_point_energy_kJ_per_mol": 737.7, "entropy_at_298_K_J_per_mol_K": 611, "strongest_harmonic_infrared_bands_[cm⁻¹,km/mol]": [[633, 507], [1165, 606], [1177, 682], [1180, 500], [3010, 320]], "atoms_Å": "Ti 0.000 0.000 0.000; C -1.296 -3.395 -0.333; C -0.127 -2.803 -1.092; O 0.410 -1.695 -0.432; H -0.987 -3.695 0.670; H -1.684 -4.275 -0.851; H -2.104 -2.667 -0.241; H 0.666 -3.551 -1.204; H -0.444 -2.513 -2.102; C -0.270 -1.049 3.322; C -1.507 -0.655 2.542; O -1.194 -0.013 1.341; H 0.328 -0.169 3.566; H 0.350 -1.735 2.740; H -0.547 -1.545 4.255; H -2.110 -1.545 2.324; H -2.131 0.019 3.139; C 0.124 2.941 -2.128; C -0.630 1.680 -2.489; O -0.761 0.816 -1.400; H 1.130 2.700 -1.778; H 0.208 3.597 -2.997; H -0.396 3.483 -1.336; H -1.635 1.932 -2.847; H -0.119 1.157 -3.307; C 1.264 2.766 1.908; C 2.169 1.668 1.393; O 1.510 0.810 0.512; H 0.404 2.343 2.430; H 0.894 3.377 1.083; H 1.805 3.414 2.600; H 3.030 2.101 0.872; H 2.564 1.080 2.231"}}, {"species": "H2", "name": "hydrogen", "formula": "H2", "smiles": "[H][H]", "spin": "singlet"}, {"species": "TiH(OEt)3", "name": "triethoxohydridotitanium", "formula": "C6H16O3Ti", "spin": "singlet", "starts_relaxed": {"by the learned potential": 48, "by DFT, until clearly higher": 3}, "in_PBE0-D3(BJ)": {"bonds_to_the_centre": [{"ligand": "H", "count": 1, "distances_Å": {"Ti–H": 1.703}, "bond_order": 0.84, "relaxed_force_constant_N_per_m": 170, "ligand's_intrinsic_charge_e": -0.32}, {"ligand": "OEt", "count": 3, "distances_Å": {"Ti–O": 1.773}, "bond_order": 1.03, "relaxed_force_constant_N_per_m": 392, "ligand's_intrinsic_charge_e": -0.34}], "angles_degrees": {"H–Ti–O": [105], "O–Ti–O": [113]}, "centre's_charge_e": {"intrinsic": 1.33, "Bader": 2.19}, "dipole_moment_D": 3.08, "highest_filled_level_eV": -7.66, "orbital_gap_eV": 7.0, "zero_point_energy_kJ_per_mol": 571.1, "entropy_at_298_K_J_per_mol_K": 521, "strongest_harmonic_infrared_bands_[cm⁻¹,km/mol]": [[684, 311], [1187, 1271], [1737, 342], [3019, 209], [3130, 168]], "atoms_Å": "Ti 0.000 0.000 0.000; H -0.858 -1.459 -0.187; C 1.273 0.949 3.257; C -0.198 1.021 2.912; O -0.451 0.606 1.604; H 1.437 1.269 4.288; H 1.644 -0.071 3.147; H 1.855 1.596 2.598; H -0.779 0.387 3.591; H -0.569 2.046 3.030; C 3.044 0.509 -1.897; C 2.988 -0.397 -0.688; O 1.711 -0.445 -0.126; H 2.347 0.169 -2.666; H 2.777 1.532 -1.625; H 4.050 0.517 -2.320; H 3.279 -1.417 -0.963; H 3.693 -0.055 0.079; C -1.610 3.145 -0.797; C -1.140 2.185 -1.867; O -0.554 1.040 -1.324; H -0.772 3.476 -0.181; H -2.072 4.024 -1.251; H -2.342 2.666 -0.145; H -1.982 1.874 -2.495; H -0.410 2.672 -2.524"}}, {"species": "EtOH", "name": "ethanol", "formula": "C2H6O", "smiles": "CCO", "spin": "singlet"}], "run_times": ["search over shapes, conformers and spins, with the learned potential OrbMol-v2, 4 runs (2 to 33 atoms): 10 to 413 s each on 4 vCPUs (AMD EPYC).", "PBE0-D3(BJ) relaxations and vibrations, in the DFT code, 2 runs (26 to 33 atoms): 253 to 264 s each on 16 vCPUs (AMD EPYC).", "single points in four functionals, with PBE0's charges and bond orders, in the DFT code, 3 runs (26 to 35 atoms): 96 to 132 s each on 16 vCPUs (AMD EPYC).", "PBE0-D3(BJ) relaxations and vibrations, in the DFT code, 2 runs (2 to 9 atoms): 3 to 13 s each on 4 vCPUs (AMD EPYC).", "single points in four functionals, with PBE0's charges and bond orders, in the DFT code, 2 runs (2 to 9 atoms): 10 to 28 s each on 4 vCPUs (AMD EPYC).", "CCSD(T) in a triple-zeta basis, and MP2 in a quadruple-zeta one, in the DFT code, 3 runs (26 to 35 atoms): 32 to 64 s each on one H200.", "CCSD(T) in a triple-zeta basis, and MP2 in a quadruple-zeta one, in the DFT code (2 atoms): 3 s on 4 vCPUs (AMD EPYC).", "CCSD(T) in a triple-zeta basis, and MP2 in a quadruple-zeta one, in the DFT code (9 atoms): 7 s on 8 vCPUs (AMD EPYC).", "search for the saddle point, with the learned potential OrbMol-v2 (35 atoms): 1,507 s on 4 vCPUs (AMD EPYC).", "PBE0-D3(BJ) saddle search and vibrations, in the DFT code (35 atoms): 173 s on 16 vCPUs (AMD EPYC)."]}